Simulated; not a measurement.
{"formula": "Ba2TiTaS6", "space_group": "R-3m", "property": "Bader charges", "method": {"name": "r²SCAN, with Bader's analysis of the density", "program": "our DFT code", "known_error": "In our tests on over 100 crystals, our DFT code's and VASP's mean charges of an element differed by 0.01 e in the median, and by about 0.3 e at most, in perchlorates, where our DFT code's match a calculation with all the electrons."}, "notes": ["Sites are numbered by element in the order of the structure's list, and are given only where an element's atoms differ by 0.05 e or more.", "A Bader charge is not an oxidation state: in a salt it's usually smaller, and in an alloy it also counts how the atoms share the space.", "Our own script averages the atoms' charges, and gives any maximum of the density on a bond between two like atoms of a non-metal or metalloid to those atoms.", "The values leave out spin–orbit coupling."], "caution": "The crystal's structure or ground state is in some doubt; see the notes after the results.", "structure": {"cell": {"a": 6.875, "c": 34.108}, "sites": [["Ba", "6c", 0, 0, 0.1224], ["Ba", "6c", 0, 0, 0.2941], ["Ti", "6c", 0, 0, 0.4188], ["Ta", "3a", 0, 0, 0], ["Ta", "3b", 0, 0, 0.5], ["S", "18h", 0.1661, 0.8339, 0.2092], ["S", "18h", 0.1668, 0.8332, 0.6257]], "relaxed_in": "r²SCAN", "starting_structure": "a calculated one from the Alexandria database"}, "values": {"mean_charges_e": {"Ba": 1.56, "Ti": 1.77, "Ta": 2.09, "S": -1.16}, "charges_of_unlike_sites_e": {"Ta1": 2.24, "Ta2": 1.93, "S1": -1.14, "S2": -1.19}, "mean_basin_volumes_Å3": {"Ba": 26.4, "Ti": 9.0, "Ta": 11.9, "S": 26.5}}, "ground_state": {"method": "r²SCAN", "program": "our DFT code", "energy_above_hull_meV_per_atom": 30, "magnetic_order": "none"}, "notes_on_the_results": {"notes": ["The remaining notes are on the crystal's structure and ground state.", "The crystal lies 30 meV per atom above another structure of this formula, one from our own calculations in space group P-3m1.", "In r²SCAN, a gap as narrow as this crystal's is often half the real one, or less."]}, "run_times": {"this_property": ["Our DFT code, r²SCAN single point with Bader charges (20 atoms, 108 k-points): 35 s on 4 vCPUs (AMD EPYC)."]}}